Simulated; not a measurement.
{"formula": "K2Tl2SnO6", "space_group": "C2/m", "property": "Bader charges", "method": {"name": "r²SCAN, with Bader's analysis of the density", "program": "our DFT code", "known_error": "In our tests on over 100 crystals, our DFT code's and VASP's mean charges of an element differed by 0.01 e in the median, and by about 0.3 e at most, in perchlorates, where our DFT code's match a calculation with all the electrons."}, "notes": ["A Bader charge is not an oxidation state: in a salt it's usually smaller, and in an alloy it also counts how the atoms share the space.", "Our own script averages the atoms' charges, and gives any maximum of the density on a bond between two like atoms of a non-metal or metalloid to those atoms.", "The values leave out spin–orbit coupling.", "The remaining notes are on the crystal's structure and ground state.", "The gap of an oxide of Zn, Cd, In or tetravalent Sn in r²SCAN is often half the real one."], "structure": {"cell": {"a": 5.812, "b": 9.913, "c": 6.58, "beta": 108.04}, "sites": [["K", "4g", 0, 0.1723, 0], ["Tl", "4h", 0, 0.3347, 0.5], ["Sn", "2c", 0, 0, 0.5], ["O", "4i", 0.2414, 0, 0.3208], ["O", "8j", 0.2138, 0.156, 0.6822]], "relaxed_in": "r²SCAN", "starting_structure": "a calculated one from the Alexandria database"}, "values": {"mean_charges_e": {"K": 0.85, "Tl": 1.54, "Sn": 2.47, "O": -1.21}, "mean_basin_volumes_Å3": {"K": 19.4, "Tl": 16.3, "Sn": 10.4, "O": 15.5}}, "ground_state": {"method": "r²SCAN", "program": "our DFT code", "energy_above_hull_meV_per_atom": 5, "magnetic_order": "none"}, "notes_on_the_results": {"notes": ["The basins leave out 3% of the cell, where the density is under 0.001 electrons per bohr³."]}, "run_times": {"this_property": ["Our DFT code, r²SCAN single point with Bader charges (11 atoms, 245 k-points): 36 s on 4 vCPUs (Intel Xeon)."]}}